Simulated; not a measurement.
{"formula": "Ru2HfSn", "space_group": "Fm-3m", "property": "plasma frequency and Fermi velocity", "method": {"name": "r²SCAN", "program": "The DFT code and BoltzTraP2 26.3.1", "known_error": "In our tests on 28 metals, its plasma frequencies missed the measured ones by 13% in the median and were mostly too high, most of all in the magnets Fe and FeSn, at 1.7 and 2.6 times the measured."}, "notes": ["BoltzTraP2 interpolated the bands from 12341 irreducible k-points. The sums over the Fermi surface are at 300 K, without spin–orbit coupling. The plasma frequency is Drude's, unscreened. All electrons are taken to have one mean free path λ, which isn't calculated. Correlations that make electrons heavier are left out."], "caution": "Some of these results are doubtful; see the notes after them.", "values": {"plasma_frequency_eV": 0.7, "rms_fermi_velocity_1e5_m_per_s": 3.12, "resistivity_times_mean_free_path_1e-16_ohm_m2": 404}, "structure": {"cell": {"a": 6.403}, "sites": [["Ru", "8c", 0.25, 0.25, 0.25], ["Hf", "4a", 0, 0, 0], ["Sn", "4b", 0.5, 0.5, 0.5]], "relaxed_in": "r²SCAN", "starting_structure": "a calculated one from the Open Quantum Materials Database"}, "ground_state": {"method": "r²SCAN", "program": "dft", "energy_above_hull_meV_per_atom": 0, "magnetic_order": "none"}, "notes_on_the_results": {"notes": ["On their own k-mesh, these sums have 0.031 states per eV and atom at the Fermi level.", "In this method it has few carriers, whose number rests on a slight overlap of the bands, so these figures are only rough.", "The remaining notes are on the crystal's structure and ground state.", "The ground state's bands, in r²SCAN, touch or overlap only slightly, and that functional can close a real gap."]}, "run_times": {"this_property": ["r²SCAN single point with band energies, 10 runs (4 atoms, 9×9×9 k-mesh): from 8 s (bands at 47 k-points) to 18 s (bands at 680 k-points) on 4 vCPUs (AMD EPYC), summing to 2.0 min.", "r²SCAN single point with band energies, 8 runs (4 atoms, 9×9×9 k-mesh): from 12 s (bands at 1,661 k-points) to 21 s (bands at 2,468 k-points) on 16 vCPUs (AMD EPYC), summing to 2.1 min.", "BoltzTraP2, band interpolation and Boltzmann transport, 5 runs (4 atoms, 5 bands): from 5 s (47 irreducible k-points) to 37 s (1,661 irreducible k-points) on 4 vCPUs (AMD EPYC), summing to 64 s.", "BoltzTraP2, band interpolation and Boltzmann transport, 2 runs (4 atoms, 5 bands): 4.2 min (4,495 irreducible k-points) and 27 min (12,341 irreducible k-points) on 32 vCPUs.", "Together these used 17 vCPU-hours."]}}